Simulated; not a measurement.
{"subject": "Segregation of Sb in place of Si to the coincidence interface of Si-terminated CoSi2(111) with two sheets of graphene", "series": ["Guests in place of Si at the coincidence interface of Si-terminated CoSi2(111) with two sheets of graphene, in which the guest changes", "Sb in place of Si at the interfaces of CoSi2 (fluorite), in which the other material or the faces that meet changes"], "method": "Plane-wave PAW r²SCAN+rVV10, at a cutoff of 510 eV, with no spin–orbit coupling, zero-point energy or entropy. The periodic cell has 192 sites and one guest for every 1.10 nm² of the interface, 11.3 Å from its images. Its size is fixed, and its second interface, whose atoms are held, is 13.9 Å away across the CoSi2. The learned potential PET-MAD proposed forms at the interface from 48 starts. r²SCAN+rVV10 relaxed 4 of those forms, mostly the likeliest to be lowest. The perfect crystal, in a cell of 96 sites, was searched likewise. Throughout, the perfect crystal included, the guest replaces one Si atom. It may prefer another sort of site, which isn't compared here. A guest beside a vacancy wasn't tried, and a large one may lie lower there. Nor was it tried on the sites of the C or inside that, where it may lie lower. Relaxations ran to 0.015 eV/Å, looser than the program's default, on 4 k-points with a Gaussian smearing of 0.25 eV. Each energy is a single point on 27 k-points, at a smearing of 0.15 eV, with a search for lower electronic states, extrapolated to no smearing. In those the program solves a few k-points and interpolates to the rest, which isn't its default, and the search's trials take a coarser mesh. The other cells' meshes are about as dense. The other methods are such single points on r²SCAN+rVV10's lowest structures, scaled to their own volume of CoSi2: rev-vdW-DF2 (390 eV, lengths × 1.0081) and RPBE+D4 (390 eV, lengths × 0.994). Neighbours are an element's atoms up to 1.25 times as far as its nearest. A segregation energy is a form's energy less that of the guest's lowest form in the perfect crystal, so a negative one means that the interface binds it. Whether the guest would dissolve or precipitate isn't tested.", "known_errors": "In our tests on 6 cases at interfaces, twice the area moved the lowest segregation energy by 0.04 eV on average (8% of the mean size, and at most 0.11 eV), and the change in the work of separation by 0.07 eV on average (8% of the mean size, and at most 0.18 eV). Harder searches on other potentials found a form over 0.05 eV lower, in the bulk or at the interface, in none of 20 random cases, and on the faces in 4 of 20. None of those tests had a compound wire or SiO2. ", "lab_check": "Too few measurements could be compared to pass or fail our segregation energies at interfaces. Against the only one, a loosely measured enthalpy at Al's interface with Al₂O₃, r²SCAN bound the guest too weakly, by 57% of the measured size.", "clean_interface": {"method": "r²SCAN+rVV10", "surface_cells_of_wire_and_partner": [3, 7], "angle_between_their_shortest_lattice_vectors_deg": 10.9, "wire_strain_percent": 0, "partner_principal_strains_percent": [0.1, 0.1], "wire_thickness_A": 13.9, "partner_thickness_A": 6.7, "wire_atoms_in_a_full_layer": 27, "wire_atoms_added_at_the_interface": 0, "wires_outer_layers": [{"atoms": 27, "spacing_from_the_partners_first_layer_A": 4.1}], "pairs_across_the_interface": {"Co-C": {"shortest_A": 4.15}, "Si-C": {"shortest_A": 3.4}}, "a_layer_of_the_wire": "It has 3 planes, over which its values are means. The outermost plane is 3.41 Å from the partner's first layer.", "work_of_separation_J_m2": 0.4, "work_of_parting_one_layer_within_the_wire_J_m2": 3.67, "found_by": "learned potentials' searches over translations and the number of the wire's formula units, with the lowest forms relaxed in r²SCAN+rVV10. The orientation and termination were chosen, and the interface was kept sharp."}, "in_the_perfect_crystal": [{"form": "in place of Si", "r²SCAN+rVV10": {"site_without_the_guest": {"neighbours": "4 Co at a mean 2.30 Å and 6 Si at a mean 2.65 Å", "Voronoi_volume_A3": 13.4}, "guest_to_neighbours_A": {"Co": [2.39, 2.39, 2.39, 2.39], "Si": [2.74, 2.74, 2.74, 2.74, 2.75, 2.75]}, "guest_Voronoi_volume_A3": 14.9, "largest_move_of_the_host_A": 0.1, "guest_Bader_charge_e": 0.32, "guest_Hirshfeld_moment_muB": 0.0}, "rev-vdW-DF2": {"guest_Hirshfeld_moment_muB": 0.0}, "RPBE+D4": {"guest_Hirshfeld_moment_muB": 0.0}}], "at_the_interface": [{"form": "in place of Si, 1.7 Å from the plane", "such_places_per_nm2": 2.73, "r²SCAN+rVV10": {"site_without_the_guest": {"neighbours": "3 Co at a mean 2.27 Å and 3 Si at a mean 2.59 Å", "Voronoi_volume_A3": 19.3}, "guest_off_that_site_A": 0.44, "guest_to_neighbours_A": {"Co": [2.47, 2.47, 2.47], "Si": [2.88, 2.88, 2.88], "C": [3.07, 3.34, 3.36, 3.39]}, "guest_Voronoi_volume_A3": 21.8, "largest_move_of_the_host_A": 0.13, "guest_Bader_charge_e": 0.31, "guest_Hirshfeld_moment_muB": 0.0, "segregation_energy_eV": -2.13}, "rev-vdW-DF2": {"guest_Hirshfeld_moment_muB": 0.0}, "RPBE+D4": {"guest_Hirshfeld_moment_muB": 0.0}}, {"form": "in place of Si, 1.7 Å from the plane", "such_places_per_nm2": 2.73, "r²SCAN+rVV10": {"site_without_the_guest": {"neighbours": "3 Co at a mean 2.26 Å and 3 Si at a mean 2.59 Å", "Voronoi_volume_A3": 19.1}, "guest_off_that_site_A": 0.44, "guest_to_neighbours_A": {"Co": [2.47, 2.47, 2.47], "Si": [2.88, 2.88, 2.88], "C": [3.35, 3.35, 3.36, 3.38, 3.39, 3.39, 4.1, 4.11, 4.12, 4.15, 4.17, 4.18]}, "guest_Voronoi_volume_A3": 21.7, "largest_move_of_the_host_A": 0.11, "guest_Bader_charge_e": 0.31, "guest_Hirshfeld_moment_muB": 0.0, "segregation_energy_eV": -2.12}}, {"form": "in place of Si, 1.7 Å from the plane (the roomiest site)", "such_places_per_nm2": 2.73, "r²SCAN+rVV10": {"site_without_the_guest": {"neighbours": "3 Co at a mean 2.26 Å and 3 Si at a mean 2.59 Å", "Voronoi_volume_A3": 19.4}, "guest_off_that_site_A": 0.44, "guest_to_neighbours_A": {"Co": [2.47, 2.47, 2.47], "Si": [2.88, 2.88, 2.88], "C": [3.08, 3.35, 3.38, 3.39, 3.85]}, "guest_Voronoi_volume_A3": 21.9, "largest_move_of_the_host_A": 0.14, "guest_Bader_charge_e": 0.31, "guest_Hirshfeld_moment_muB": 0.0, "segregation_energy_eV": -2.12}}, {"form": "in place of Si, 3.1 Å from the plane (the tightest site)", "such_places_per_nm2": 8.2, "r²SCAN+rVV10": {"site_without_the_guest": {"neighbours": "4 Co at a mean 2.30 Å and 6 Si at a mean 2.62 Å", "Voronoi_volume_A3": 13.1}, "guest_to_neighbours_A": {"Co": [2.39, 2.39, 2.39, 2.42], "Si": [2.72, 2.72, 2.72, 2.75, 2.75, 2.75]}, "guest_Voronoi_volume_A3": 14.9, "largest_move_of_the_host_A": 0.17, "guest_Bader_charge_e": 0.34, "guest_Hirshfeld_moment_muB": 0.0, "segregation_energy_eV": 0.0}}], "lowest_form": {"segregation_energy_eV": {"r²SCAN+rVV10": -2.13, "rev-vdW-DF2": -2.05, "RPBE+D4": -2.33}, "agreement": "The methods agree on the sign. In r²SCAN+rVV10, rev-vdW-DF2 and RPBE+D4 the interface binds the guest. They span 0.28 eV, or 12% of the largest."}, "cohesion": {"method": "The cell is parted between its two materials by 13 Å of vacuum, with a dipole correction, and relaxed. The change in the work of separation is the guest's energy on the faces less that in its lowest form at the interface (Rice and Wang's measure), so a positive one strengthens it and a negative one embrittles it. This is ideal brittle parting, with no plasticity, and it matters only as far as the guest gathers there. r²SCAN+rVV10 relaxed 2 of the potential's forms on the faces. The two materials stay joined at the cell's second interface.", "lab_check": "This sort missed its lab check, of the sign of a guest's effect on adhesion. With the guest in the lowest form that counted on either face, r²SCAN (in some cases r²SCAN+rVV10) had the right sign in 12 of 13 cases where it lowers a measured adhesion, and in 6 of 11 where it raises one (3 of 11 before we found values on oxides' faces unsound, and stopped counting them). With the guest kept on the wire's face those were 9 of 13 and 9 of 11. Most of the measurements are loose, and a bare face can be far more reactive than a real one.", "with_the_guest_on_the_face_of_the_wire": {"form": "in place of Si, 0.6 Å beyond the outermost plane of the face of CoSi2", "r²SCAN+rVV10": {"site_without_the_guest": {"neighbours": "3 Co at a mean 2.27 Å and 3 Si at a mean 2.60 Å"}, "guest_off_that_site_A": 0.56, "guest_to_neighbours_A": {"Co": [2.5, 2.5, 2.5], "Si": [2.94, 2.94, 2.95]}, "largest_move_of_the_host_A": 0.09, "guest_Bader_charge_e": 0.26, "guest_Hirshfeld_moment_muB": 0.0, "change_in_work_function_eV": -0.16, "segregation_energy_eV": -2.3}, "rev-vdW-DF2": {"guest_Hirshfeld_moment_muB": 0.0}, "RPBE+D4": {"guest_Hirshfeld_moment_muB": 0.0}, "change_in_work_of_separation_eV_per_guest": {"r²SCAN+rVV10": -0.17, "rev-vdW-DF2": -0.16, "RPBE+D4": -0.01}, "at_this_coverage": {"r²SCAN+rVV10": {"J_m2": -0.02, "percent_of_the_clean_work": -6.2}}, "agreement": "In r²SCAN+rVV10 and rev-vdW-DF2 it lowers the work of separation of the interface. In RPBE+D4 the value is within 0.05 eV of zero. They span 0.16 eV, or 94% of the largest."}, "with_the_guest_on_the_face_of_the_other_material": {"form": "3.6 Å beyond the outermost plane of the face of C, with one Si site left empty on the other face", "r²SCAN+rVV10": {"site_without_the_guest": {"neighbours": "3 Co at a mean 2.27 Å and 3 Si at a mean 2.60 Å"}, "guest_to_neighbours_A": {"C": [3.84, 3.85, 3.86, 3.89, 3.89, 3.91, 4.52, 4.55, 4.55, 4.61, 4.61, 4.64]}, "largest_move_of_the_host_A": 0.09, "guest_Bader_charge_e": 0.02, "guest_Hirshfeld_moment_muB": 2.86, "change_in_work_function_eV": 0.09, "segregation_energy_eV": 2.46}, "rev-vdW-DF2": {"guest_Hirshfeld_moment_muB": 2.85}, "RPBE+D4": {"guest_Hirshfeld_moment_muB": 2.86}, "change_in_work_of_separation_eV_per_guest": {"r²SCAN+rVV10": 4.59, "rev-vdW-DF2": 4.51, "RPBE+D4": 5.01}, "at_this_coverage": {"r²SCAN+rVV10": {"J_m2": 0.67, "percent_of_the_clean_work": 167.5}}, "agreement": "The methods agree on the sign. In r²SCAN+rVV10, rev-vdW-DF2 and RPBE+D4 it raises the work of this parting, which isn't the easiest. They span 0.50 eV, or 10% of the largest."}}, "structure": {"about": "The lowest form at the interface, relaxed in r²SCAN+rVV10, in Å, from the guest outwards. The interface is normal to z.", "cell": [[5.63, 9.751, 0.0], [-11.259, 0.0, 0.0], [0.0, 0.0, 20.642]], "atoms": "Sb 0.00 0.00 0.00; Co -1.91 1.10 -1.12; Co 1.91 1.10 -1.12; Co 0.00 -2.20 -1.12; Si -1.88 -1.09 -1.89; Si 0.00 2.18 -1.89; Si 1.88 -1.09 -1.89; C -0.07 0.00 3.06; C 1.00 -0.93 3.05; C 0.20 1.39 3.05; C -1.41 -0.47 3.04; Si -3.78 -0.01 -0.49; Si -1.88 3.27 -0.49; Si 1.88 3.27 -0.49; Si -1.89 -3.27 -0.49; Si 3.78 -0.01 -0.49; Si 1.89 -3.27 -0.49; C 2.34 -0.47 3.02; C 1.54 1.86 3.02; C 0.74 -2.32 3.02; C -0.87 2.32 3.01; C -1.68 -1.86 3.01; C -2.48 0.46 3.01; Si 0.00 -2.17 -3.40; Si -1.88 1.09 -3.40; Si 1.88 1.09 -3.40; C 2.61 0.93 3.00; C -0.61 -2.79 3.00; C -2.21 1.86 3.00; Co 0.00 4.33 -1.12; Co -3.75 -2.17 -1.12; Co 3.75 -2.17 -1.12; Co -1.87 -1.08 -4.18; Co 1.87 -1.08 -4.18; Co 0.00 2.16 -4.18; Si -3.76 2.17 -1.89; Si 0.00 -4.34 -1.89; Si 3.76 2.17 -1.89; C 3.42 -1.40 2.98; C 1.81 3.25 2.99; C 1.81 -3.25 2.99; C -0.61 3.71 2.98; C -3.02 -2.32 2.98; C -3.82 0.00 2.98; Si 0.00 0.00 -4.93; C 3.95 1.39 2.97; C 3.15 -2.79 2.98; C 0.73 4.18 2.98; C -0.87 -4.18 2.97; C -3.29 2.78 2.97; C -4.09 -1.40 2.98; Si -3.75 -2.17 -3.41; Si 3.76 -2.17 -3.41; Si 0.00 4.34 -3.41; C 4.76 -0.93 2.97; C 3.15 3.71 2.97; C 1.54 -4.65 2.97; C -1.68 4.64 2.97; C -3.29 -3.72 2.97; C -4.90 0.93 2.97; Co 3.76 4.33 -1.13; Co 5.63 1.09 -1.13; C 5.02 0.46 2.97; C 4.22 2.78 2.96; C -2.21 -4.65 2.97; C -3.02 4.18 2.97; Co 0.00 -4.33 -4.19; Co -3.75 2.17 -4.19; Co 3.76 2.17 -4.19; Si -3.75 -4.33 -1.89; Si -5.63 -1.08 -1.88; Si -3.75 0.00 -4.91; Si -1.87 -3.25 -4.91; Si 1.88 -3.25 -4.91; Si 1.88 3.25 -4.91; Si -1.87 3.25 -4.91; Si 3.75 0.00 -4.91; C 0.02 0.01 6.31; C -5.43 -1.86 2.96; C -0.25 -1.38 6.31; C -1.06 0.94 6.31; C 1.36 0.48 6.31; Si 5.63 3.25 -0.46; Si -5.63 -3.25 -0.47; Si 3.75 4.34 -3.41; Si 5.63 1.08 -3.41; C -2.40 0.48 6.30; C 0.82 -2.31 6.30; C -1.59 -1.84 6.31; C 1.62 1.87 6.30; C -0.79 2.34 6.31; C 2.43 -0.45 6.31; Si -1.86 -1.07 -6.48; Si 1.89 -1.07 -6.48; Si 0.01 2.18 -6.48; C -4.63 -4.18 2.96; C -2.67 -0.91 6.31; C 2.16 -1.84 6.31; C 0.55 2.80 6.31; C 5.56 3.25 2.95; Co -3.75 -4.33 -4.18; Co -5.63 -1.08 -4.18; C -5.70 -3.25 2.95; Co 0.01 0.01 -7.22; C 0.55 -3.70 6.31; C -3.47 1.41 6.31; C -1.86 -3.24 6.31; C -1.86 3.26 6.31; C 2.96 2.34 6.31; C 3.77 0.01 6.31; C -4.01 -1.38 6.30; C -0.79 -4.17 6.31; C 3.23 -2.77 6.30; C -3.20 2.80 6.31; C 0.82 4.19 6.30; C 4.04 1.41 6.31; C 6.63 2.32 2.96; Si 0.01 -4.32 -6.48; Si -3.74 2.18 -6.48; Si 3.77 2.18 -6.49; C -4.81 0.94 6.30; C -3.20 -3.70 6.31; C 1.62 -4.63 6.30; C -1.59 4.66 6.31; C 3.23 3.73 6.30; C 4.84 -0.91 6.31; C 5.83 4.64 2.96; C -4.27 -2.77 6.31; C -5.08 -0.45 6.31; C 2.96 -4.16 6.31; Co -1.86 -3.24 -7.22; Co -3.74 0.01 -7.21; Co 1.89 -3.24 -7.21; C 2.16 4.66 6.31; Co -1.86 3.26 -7.22; Co 3.77 0.01 -7.22; Co 1.89 3.26 -7.21; Si 5.63 3.25 -4.92; Si -5.63 -3.25 -4.92; Si 0.01 -2.15 -7.99; Si -1.86 1.09 -7.99; Si 1.89 1.09 -7.99; C -7.04 -3.72 2.96; C 5.38 1.87 6.31; Si -3.74 -4.32 -6.48; Si -5.62 -1.07 -6.48; Co 7.50 4.33 -1.12; C 4.57 4.19 6.31; Si -7.50 -4.33 -1.89; C -5.61 -3.24 6.31; C 5.64 3.26 6.31; Si -3.74 -2.15 -7.99; Si 3.77 -2.16 -7.99; Si 0.01 4.35 -7.99; Si 7.51 4.34 -3.41; C -6.69 -2.31 6.31; Si 0.02 0.01 -9.51; Co -7.50 -4.33 -4.18; Co -5.62 -3.24 -7.22; Co 5.64 3.26 -7.22; C -5.88 -4.63 6.31; Si 5.64 1.09 -7.99; Si 3.77 4.35 -7.99; Si -1.86 -1.07 9.71; Si 1.89 -1.07 9.71; Si 0.01 2.18 9.71; C 6.99 3.73 6.31; Si -3.74 0.01 -9.51; Si -1.86 -3.24 -9.51; Si 1.89 -3.24 -9.51; Si -1.86 3.26 -9.51; Si 1.89 3.26 -9.51; Si 3.77 0.01 -9.51; Co 0.02 -2.15 -10.27; Co -1.86 1.10 -10.27; Co 1.89 1.10 -10.27; Si 0.01 -4.32 9.71; Si -3.74 2.18 9.71; Si 3.77 2.18 9.71; Si -7.49 -4.32 -6.48; Co -3.74 -2.15 -10.27; Co 3.77 -2.15 -10.27; Co 0.02 4.35 -10.27; Si -3.74 -4.32 9.71; Si -5.62 -1.07 9.71; Si -5.61 -3.24 -9.51; Si 5.64 3.26 -9.51; Co 3.77 4.35 -10.27; Co 5.65 1.10 -10.27; Si 7.52 4.35 -7.99; Si -7.49 -4.32 9.71; Co 7.52 4.35 -10.27"}, "run_times": ["r²SCAN+rVV10 stresses of the perfect crystal, for its lattice, in the DFT code (3 atoms): 8 s on 16 vCPUs (AMD EPYC).", "relaxations with the learned potential PET-MAD, which propose the guest's sites, 3 runs (96 to 192 atoms): 76 to 429 s each on 16 vCPUs (AMD EPYC, Intel Xeon).", "r²SCAN+rVV10 relaxation, 12 runs (96 to 192 atoms): 94 to 3,690 s each on 8 vCPUs (AMD EPYC, Intel Xeon).", "r²SCAN+rVV10 single point, with a search for lower electronic states, in the DFT code, 2 runs (96 atoms): 520 to 682 s each on 8 vCPUs (AMD EPYC, Intel Xeon).", "rev-vdW-DF2 stresses of the perfect crystal, for its lattice, in the DFT code (3 atoms): 11 s on 16 vCPUs (AMD EPYC).", "rev-vdW-DF2 single point, with a search for lower electronic states, in the DFT code, 2 runs (96 atoms): 265 to 304 s each on 8 vCPUs (AMD EPYC).", "RPBE+D4 stresses of the perfect crystal, for its lattice, in the DFT code (3 atoms): 8 s on 16 vCPUs (AMD EPYC).", "RPBE+D4 single point, with a search for lower electronic states, in the DFT code, 2 runs (96 atoms): 167 to 206 s each on 8 vCPUs (AMD EPYC).", "r²SCAN+rVV10 single point, with a search for lower electronic states, in the DFT code (192 atoms): 673 s on 16 vCPUs (AMD EPYC).", "r²SCAN+rVV10 single point, with a search for lower electronic states, in the DFT code, 7 runs (192 atoms): 33 to 299 s each on one H100.", "rev-vdW-DF2 single point, with a search for lower electronic states, in the DFT code, 3 runs (192 atoms): 24 to 33 s each on one H100.", "rev-vdW-DF2 single point, with a search for lower electronic states, in the DFT code, 2 runs (192 atoms): 21 to 27 s each on one H200.", "RPBE+D4 single point, with a search for lower electronic states, in the DFT code, 3 runs (192 atoms): 23 to 35 s each on one H100.", "RPBE+D4 single point, with a search for lower electronic states, in the DFT code, 2 runs (192 atoms): 22 to 26 s each on one H200.", "r²SCAN+rVV10 single point, with a search for lower electronic states, in the DFT code (192 atoms): 79 s on one H200.", "r²SCAN+rVV10 relaxation (192 atoms): 63 s on one H100."]}